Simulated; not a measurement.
{"formula": "Mg3Pd2Zn4", "space_group": "C2/m", "property": "orbital make-up of the electronic states", "method": {"name": "r²SCAN, with Löwdin's projections of the states", "program": "our DFT code", "known_error": "In our tests on 61 crystals, our DFT code and VASP agreed within 0.05 eV on a centre and 1 point on a share nine times in ten, but another choice of orbitals often changes a share by 10 to 60% of itself, and typically moves a centre by 0.1 eV, or by 0.3 for an early metal's d and 0.7 for a metal's p."}, "notes": ["Our DFT code projects the states on free atoms' orbitals, made orthogonal by Löwdin's method, and our own script averages over energy, so counts and shares are approximate.", "A shell's centre is the mean energy of the middle 80% of its filled states, over all its element's atoms, and its marks are the means around their 10% and 90% points. Its count includes its share of the bonds, so a formally empty shell has one too.", "In our tests against measurement (in arXiv:1505.05245 and arXiv:2007.11150), r²SCAN put the d states of Zn and Cd 1.6 to 3.2 eV too high.", "Energies are from the Fermi level, and states are counted down to −12 eV, or −17 for Zn 3d. A shell may have gaps between its marks, so its centre is a mean and needn't be a level. Weight in a distant band can pull a mark far out, and the centre too.", "Densities of states are of both spins, and are converged to about 5%, except beside narrow peaks and in dips. Those at the Fermi level are averaged over about 0.1 eV, so beside a steep edge they take in its tail."], "caution": "Some of these results are doubtful; see the notes after them.", "values": {"filled_shells": {"Pd 4d": {"electrons_per_atom": 9.6, "centre_eV": -3.45, "lower_mark_eV": -4.9, "upper_mark_eV": -2.3}, "Zn 3d": {"electrons_per_atom": 10.0, "centre_eV": -7.55, "lower_mark_eV": -7.9, "upper_mark_eV": -7.1}}, "states_at_the_fermi_level_per_eV_per_atom": 0.26, "mean_states_per_eV_per_atom_in_ranges_from_the_fermi_level": {"−1.5 to 0 eV": 0.33, "−0.3 to 0 eV": 0.29, "0 to 0.3 eV": 0.24, "0 to 1.5 eV": 0.26}, "shares_at_the_fermi_level_percent": {"Pd 4d": 9, "Zn 3d": 1, "the rest": 90}, "states_at_the_fermi_level_per_eV_per_atom_of_its_element": {"Pd 4d": 0.11, "Zn 3d": 0.005}}, "structure": {"cell": {"a": 9.547, "b": 4.4, "c": 7.201, "beta": 105.61}, "sites": [["Mg", "2a", 0, 0, 0], ["Mg", "4i", 0.451, 0, 0.6773], ["Pd", "4i", 0.2426, 0, 0.284], ["Zn", "4i", 0.1335, 0, 0.585], ["Zn", "4i", 0.2982, 0, 0.9484]], "relaxed_in": "r²SCAN", "starting_structure": "a calculated one from the Alexandria database"}, "ground_state": {"method": "r²SCAN", "program": "our DFT code", "energy_above_hull_meV_per_atom": 56, "magnetic_order": "none"}, "notes_on_the_results": {"notes": ["Within 1.5 eV of the Fermi level the density of states, per eV and atom and averaged over about 0.1 eV, is highest (0.36) at −1.20 eV. Within 1.5 eV of the Fermi level it is lowest (0.23) at +0.20 eV.", "The rest of the states lies in shells that aren't named, such as most elements' outer s, or in no orbital, as between the atoms. At the Fermi level it is so large that the named shells are a poor description. Most metals' empty p shells aren't projected on, so their neighbours' counts and shares take in part of that weight."]}, "run_times": {"this_property": ["Our DFT code, r²SCAN single point with density of states (9 atoms, 405 k-points, 2,890-point k-mesh for the density of states): 29 s on 16 vCPUs (AMD EPYC)."]}}